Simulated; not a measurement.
{"formula": "NiSnO3", "space_group": "R3c", "property": "shifts of the vibrations at Γ with pressure", "method": {"name": "harmonic modes at Γ, from force constants by displacements in r²SCAN+U, in cells with 2% less and more volume, with the shape and atoms relaxed, in the same magnetic order", "program": "The DFT code, with our own scripts for the modes and their slopes", "known_error": "We haven't tested a magnet's slopes against measurement, but in 14 insulators without moments, half of 62 measured slopes, all under 10 cm⁻¹ per GPa, were met within 0.4."}, "notes": ["A Grüneisen parameter is −d ln ν/d ln V, and a slope is that times the frequency over the bulk modulus, both at zero pressure and 0 K.", "In our tests, two codes' Grüneisen parameters differed by up to 0.15 for lines above 170 cm⁻¹, and mostly by up to 0.4 for those from 90 to 150, and none under 90 was compared. For a line near 90 cm⁻¹ that pressure softens fast, they were −5.9 and −4.4.", "Polar modes are taken at their transverse frequencies.", "The values leave out spin–orbit coupling.", "The remaining notes are on the crystal's structure and ground state.", "In our tests on oxides of divalent Mn or Ni, the gap in r²SCAN with a U was mostly too narrow, by up to 1.8 eV.", "r²SCAN+U can choose the wrong magnetic order, or give one to a crystal that really has none."], "caution": "The crystal's structure or ground state is in some doubt; see the notes after the results.", "structure": {"cell": {"a": 5.221, "c": 14.012}, "sites": [["Ni", "6a", 0, 0, 0], ["Sn", "6a", 0, 0, 0.2048], ["O", "18b", 0.0332, 0.3647, 0.2691]], "relaxed_in": "r²SCAN+U (U = 2.4 eV on Ni)", "starting_structure": "a calculated one from the Alexandria database"}, "values": {"highest_mode_slope_cm-1_per_GPa": 4.5, "highest_mode_gruneisen_parameter": 1.28, "least_gruneisen_parameter_of_modes_from_50_cm-1": 0.64, "modes": [{"frequency_cm-1": 170, "symmetry": "A2", "allowed_in": "neither Raman nor infrared", "gruneisen_parameter": 1.2, "slope_cm-1_per_GPa": 1.1, "kinetic_energy_and_motion": "Sn 50%, Ni 47%"}, {"frequency_cm-1": 203, "symmetry": "E", "allowed_in": "Raman and infrared", "gruneisen_parameter": 1.17, "slope_cm-1_per_GPa": 1.2, "kinetic_energy_and_motion": "Sn 72%, Ni 24%"}, {"frequency_cm-1": 211, "symmetry": "A1", "allowed_in": "Raman and infrared", "gruneisen_parameter": 0.64, "slope_cm-1_per_GPa": 0.7, "kinetic_energy_and_motion": "Ni 53%, Sn 40%"}, {"frequency_cm-1": 227, "symmetry": "E", "allowed_in": "Raman and infrared", "gruneisen_parameter": 1.32, "slope_cm-1_per_GPa": 1.5, "kinetic_energy_and_motion": "Ni 74%, Sn 21%"}, {"frequency_cm-1": 270, "symmetry": "E", "allowed_in": "Raman and infrared", "gruneisen_parameter": 1.2, "slope_cm-1_per_GPa": 1.7, "kinetic_energy_and_motion": "Ni 56%, Sn 33%"}, {"frequency_cm-1": 301, "symmetry": "A2", "allowed_in": "neither Raman nor infrared", "gruneisen_parameter": 0.98, "slope_cm-1_per_GPa": 1.5, "kinetic_energy_and_motion": "Ni 52%, Sn 47%"}, {"frequency_cm-1": 307, "symmetry": "E", "allowed_in": "Raman and infrared", "gruneisen_parameter": 1.02, "slope_cm-1_per_GPa": 1.6, "kinetic_energy_and_motion": "O 93%"}, {"frequency_cm-1": 310, "symmetry": "A1", "allowed_in": "Raman and infrared", "gruneisen_parameter": 1.01, "slope_cm-1_per_GPa": 1.6, "kinetic_energy_and_motion": "O 79%, Ni 17%; stretches Ni–O"}, {"frequency_cm-1": 339, "symmetry": "E", "allowed_in": "Raman and infrared", "gruneisen_parameter": 1.56, "slope_cm-1_per_GPa": 2.7, "kinetic_energy_and_motion": "O 90%; stretches Ni–O"}, {"frequency_cm-1": 414, "symmetry": "E", "allowed_in": "Raman and infrared", "gruneisen_parameter": 2.05, "slope_cm-1_per_GPa": 4.4, "kinetic_energy_and_motion": "O 89%; stretches Ni–O"}, {"frequency_cm-1": 415, "symmetry": "A2", "allowed_in": "neither Raman nor infrared", "gruneisen_parameter": 1.01, "slope_cm-1_per_GPa": 2.1, "kinetic_energy_and_motion": "O 97%"}, {"frequency_cm-1": 448, "symmetry": "A1", "allowed_in": "Raman and infrared", "gruneisen_parameter": 2.25, "slope_cm-1_per_GPa": 5.2, "kinetic_energy_and_motion": "O 96%; stretches Ni–O"}, {"frequency_cm-1": 463, "symmetry": "E", "allowed_in": "Raman and infrared", "gruneisen_parameter": 1.7, "slope_cm-1_per_GPa": 4.0, "kinetic_energy_and_motion": "O 95%; stretches Ni–O"}, {"frequency_cm-1": 536, "symmetry": "E", "allowed_in": "Raman and infrared", "gruneisen_parameter": 1.75, "slope_cm-1_per_GPa": 4.8, "kinetic_energy_and_motion": "O 96%; stretches Sn–O"}, {"frequency_cm-1": 538, "symmetry": "A2", "allowed_in": "neither Raman nor infrared", "gruneisen_parameter": 1.54, "slope_cm-1_per_GPa": 4.3, "kinetic_energy_and_motion": "O 100%; stretches Ni–O"}, {"frequency_cm-1": 591, "symmetry": "A1", "allowed_in": "Raman and infrared", "gruneisen_parameter": 1.42, "slope_cm-1_per_GPa": 4.3, "kinetic_energy_and_motion": "O 96%; stretches Sn–O"}, {"frequency_cm-1": 641, "symmetry": "E", "allowed_in": "Raman and infrared", "gruneisen_parameter": 1.55, "slope_cm-1_per_GPa": 5.1, "kinetic_energy_and_motion": "O 96%; stretches Sn–O"}, {"frequency_cm-1": 691, "symmetry": "A2", "allowed_in": "neither Raman nor infrared", "gruneisen_parameter": 1.28, "slope_cm-1_per_GPa": 4.5, "kinetic_energy_and_motion": "O 100%; stretches Sn–O"}], "bulk_modulus_GPa": 194, "percent_change_of_axes_for_1_percent_of_volume": {"a": 0.3, "c": 0.41}}, "ground_state": {"method": "r²SCAN+U", "program": "dft", "energy_above_hull_meV_per_atom": 22, "magnetic_order": "antiferromagnetic"}, "notes_on_the_results": {"notes": ["A separate calculation of its harmonic spectrum, by frozen waves, found no imaginary mode at its own wavevectors.", "The remaining notes are on the crystal's structure and ground state.", "Learned potentials relaxed some other structures of this formula and put them higher, and DFT didn't calculate them, so one may still be lower."]}, "run_times": {"this_property": ["r²SCAN+U relaxation in a fixed cell, 5 runs (10 atoms, 7×7×7 k-mesh, spin-polarised): from 10 s (1 step) to 22 s (4 steps) on 16 vCPUs (AMD EPYC), summing to 80 s.", "r²SCAN+U finite-difference Γ-point phonons with their ground state, 3 runs (10 atoms, 5×5×5 k-mesh, spin-polarised): 1.8 to 2.2 min each on 16 vCPUs (AMD EPYC), summing to 5.8 min.", "Together these used 1.9 vCPU-hours."]}}